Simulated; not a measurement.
{"formula": "CuBe2Cl6", "space_group": "C2/c", "property": "relaxed structure and formation energy", "method": {"name": "r²SCAN+U+rVV10 (U = 3 eV on Cu)", "program": "dft", "known_error": "On oxides, oxysalts and halides of mono- and divalent Cu in our tests, each left out of the fit of its elements' energies, it missed measured formation enthalpies by 0.02 eV per atom on average. Its competing phases and elements may have used any of our builds. Put on one zero, their energies agreed within 0.13 meV per atom in nine of ten, but about one magnetic run in fifty ended in another state."}, "notes": ["The hull is built from a list of measured and predicted phases of these elements, in the same method. Most of those were relaxed by a learned potential and then loosely by DFT, which in a few left the potential's cell as it was.", "The energies of the metals with a U, and of O₂, F₂ and Cl₂, each have a shift that is fitted to measured formation enthalpies.", "A label such as Cl1 counts that element's sites, in the structure's order.", "The formation energy is relative to Cu's fitted energy, hcp Be and Cl₂'s fitted energy.", "Our list of phases has no other structure of this formula, so none was compared.", "Its gap is called direct or indirect in the zone of the magnetic cell, which is twice as large as the crystal's primitive cell and folds its bands.", "In our tests on five chlorides and bromides, the gap in r²SCAN with a U was up to 1.5 eV too narrow.", "r²SCAN+U+rVV10 can choose the wrong magnetic order, or give one to a crystal that really has none."], "caution": "Some of these results are doubtful; see the notes after them.", "values": {"formation_energy_eV_per_atom": -1.292, "energy_above_hull_meV_per_atom": 47, "band_gap_eV": 1.52, "gap_is_direct": false, "least_direct_gap_eV": 1.58, "density_g_per_cm3": 2.49, "volume_Å3_per_atom": 21.81, "magnetic_order": "antiferromagnetic", "kind_of_order_is_decided_in_this_method": true, "net_moment_μB_per_formula_unit": 0.0, "dimensions_of_bonding": 1, "is_polar": false, "nearest_neighbours_Å": {"Be–Cl": 2.02, "Cu–Cl": 2.28}, "neighbours": {"Cu": "6 Cl (2 at 2.28, 2 at 2.30 and 2 at 2.90 Å)", "Be": "4 Cl at 2.02 to 2.06 Å [BeCl₄ tetrahedron, angles 99 to 116°]", "Cl1": "1 Be at 2.02 Å and 2 Cu at 2.28 and 2.90 Å", "Cl2": "1 Be at 2.03 Å and 1 Cu at 2.30 Å", "Cl3": "2 Be at 2.04 and 2.06 Å (110° apart)"}, "shortest_distances_of_other_pairs_Å": {"Cu–Be": 2.94, "Be–Be": 3.35, "Cu–Cu": 3.48}, "lowest_mixture_of_other_formulas": [{"formula": "BeCl2", "space_group": "I4_1/acd", "share_of_atoms": 0.667, "formation_energy_eV_per_atom": -1.633, "structure_is_from": "the Materials Project"}, {"formula": "CuCl2", "space_group": "C2/m", "share_of_atoms": 0.333, "formation_energy_eV_per_atom": -0.754, "structure_is_from": "the Materials Project"}], "energy_above_that_mixture_meV_per_atom": 47}, "structure": {"cell": {"a": 11.765, "b": 10.476, "c": 6.641, "beta": 106.4}, "sites": [["Cu", "4e", 0, 0.0493, 0.25], ["Be", "8f", 0.249, 0.023, 0.2519], ["Cl", "8f", 0.1182, 0.1091, 0.6849], ["Cl", "8f", 0.1485, 0.1838, 0.2171], ["Cl", "8f", 0.1469, 0.4941, 0.9457]], "relaxed_in": "r²SCAN+U+rVV10 (U = 3 eV on Cu)", "before_relaxation": {"source": "a calculated one from the Alexandria database", "space_group": "C2/c", "cell": {"a": 12.173, "b": 11.572, "c": 6.75, "beta": 101.72}, "sites": [["Cu", "4e", 0, 0.0396, 0.25], ["Be", "8f", 0.2404, 0.0184, 0.2386], ["Cl", "8f", 0.1194, 0.1038, 0.6917], ["Cl", "8f", 0.1435, 0.1635, 0.2145], ["Cl", "8f", 0.1609, 0.4963, 0.9744]]}}, "notes_on_the_results": {"notes": ["DFT reaches this structure both by itself and after a learned potential has taken the relaxation's first steps. No distortion of lower symmetry was looked for, except any that an order of spins or orbitals brings, so the crystal may be unstable against one.", "Through its 6 Cl, Cu shares edges with 2 Cu and 2 Be, and corners with 2 Be. Through its 4 Cl, Be shares an edge with 1 Cu, and corners with 1 Cu and 2 Be (Be–Cl–Be 110°).", "The strongest bonds, judged by their lengths, form chains, and the shortest contact between those is Cl–Cl at 3.41 Å.", "Occupations of the d shells' natural orbitals, out of 1 for each spin, with U = 3 eV on Cu: Cu, majority 1.00 × 3, 0.99 × 2 and minority 1.00 × 3, 0.99, 0.48.", "The electrons with a U may settle in several states, and this is the lowest that a search found in this cell."]}, "run_times": {"relaxation_and_ground_state": ["The learned potential PET-MAD, first guess at the structure, which DFT may not use (18 atoms): 20 s on 4 vCPUs (AMD EPYC).", "r²SCAN+U+rVV10 single point, 22 runs (spin-polarised): from 7 s (18 atoms, 24 k-points, light settings) to 38 s (36 atoms, 32 k-points, light settings) on 16 vCPUs, summing to 6.0 min.", "r²SCAN+U+rVV10 single point, 3 runs (18 atoms, 18 k-points, light settings): from 12 s to 33 s (spin-polarised) on 4 vCPUs (Intel Xeon), summing to 63 s.", "r²SCAN+U+rVV10 search for the lowest filling of the orbitals, 3 runs (spin-polarised, light settings): from 50 s (18 atoms, 9 k-points) to 93 s (36 atoms, 4 k-points) on 4 vCPUs (Intel Xeon), summing to 3.4 min.", "r²SCAN+U+rVV10 relaxation, 5 runs (spin-polarised): from 10 s (18 atoms, 18 k-points, 2 steps) to 72 s (36 atoms, 48 k-points, 5 steps) on 16 vCPUs (Intel Xeon), summing to 2.7 min.", "r²SCAN+U+rVV10 single point with band energies, 3 runs (36 atoms, 48 k-points, spin-polarised): from 54 s (bands at 10 k-points) to 2.1 min (bands at 62 k-points) on 16 vCPUs (Intel Xeon), summing to 4.1 min.", "Together these used 3.8 vCPU-hours."]}}